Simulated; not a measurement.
{"formula": "Al3Te3I", "space_group": "Pnma", "property": "spin–orbit splittings at the band edges", "method": {"name": "r²SCAN with spin–orbit coupling", "program": "dft", "known_error": "In our tests on 11 semiconductors with no atom heavier than tellurium, r²SCAN's split-off energies were typically 5% under the measured ones (in Carrier and Wei, arXiv:cond-mat/0403409), while its gaps are usually too narrow, and its spin splittings have had only one test against measurement (Sakano et al., arXiv:1205.3005)."}, "notes": ["The bands, and so the gap, were made self-consistent with spin–orbit coupling, with no atom moved.", "The crystal has an inversion, which with time reversal keeps every level twofold, so no band's spins are split.", "Coordinates of k are in the reciprocal axes of the conventional cell.", "The remaining notes are on the crystal's structure and ground state.", "The gap in r²SCAN+rVV10 is typically 20 to 30% too narrow, by our tests."], "values": {"r²SCAN_gap_without_the_coupling_eV": 2.22, "r²SCAN_gap_with_the_coupling_eV": 2.16, "valence_top_at": "near k = (0.25, 0, 0.08)", "conduction_bottom_at": "Γ", "valence_spin_splitting_meV": 0, "valence_spin_splitting_coefficient_α_eV_Å": 0, "conduction_spin_splitting_meV": 0, "conduction_spin_splitting_coefficient_α_eV_Å": 0}, "structure": {"cell": {"a": 11.303, "b": 4.107, "c": 19.886}, "sites": [["Al", "4c", 0.0481, 0.25, 0.1008], ["Al", "4c", 0.1651, 0.25, 0.6324], ["Al", "4c", 0.169, 0.25, 0.9924], ["Te", "4c", 0.0923, 0.25, 0.8657], ["Te", "4c", 0.177, 0.25, 0.4996], ["Te", "4c", 0.2258, 0.25, 0.1904], ["I", "4c", 0.4521, 0.25, 0.8313]], "relaxed_in": "r²SCAN+rVV10", "starting_structure": "a measured one from the Crystallography Open Database"}, "ground_state": {"method": "r²SCAN+rVV10", "program": "dft", "energy_above_hull_meV_per_atom": 0, "magnetic_order": "none"}, "notes_on_the_results": {"notes": ["Without the coupling, neither edge is a threefold level that lies clear of the other bands, so no split-off energy is given."]}, "run_times": {"this_property": ["r²SCAN single point (28 atoms, 10 k-points): 19 s on 4 vCPUs (AMD EPYC).", "r²SCAN single point (28 atoms, 40 k-points): 15 s on 16 vCPUs (AMD EPYC).", "r²SCAN single point with band energies, 3 runs (28 atoms, 10 k-points): from 17 s (bands at 17 k-points) to 24 s (bands at 32 k-points) on 16 vCPUs (AMD EPYC), summing to 61 s.", "r²SCAN+SOC single point with band energies (28 atoms, 10 k-points, with a search for the band edges over many further k-points): 43 s on 16 vCPUs (AMD EPYC).", "Together these used 33 vCPU-minutes."]}}